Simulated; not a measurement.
{"formula": "ZrIrP", "space_group": "P2_1/m", "property": "orbital make-up of the electronic states", "method": {"name": "r²SCAN, with Löwdin's projections of the states", "program": "our DFT code", "known_error": "In our tests on 61 crystals, our DFT code and VASP agreed within 0.05 eV on a centre and 1 point on a share nine times in ten, but another choice of orbitals often changes a share by 10 to 60% of itself, and typically moves a centre by 0.1 eV, or by 0.3 for an early metal's d and 0.7 for a metal's p."}, "notes": ["Our DFT code projects the states on free atoms' orbitals, made orthogonal by Löwdin's method, and our own script averages over energy, so counts and shares are approximate.", "A shell's centre is the mean energy of the middle 80% of its filled states, over all its element's atoms, and its marks are the means around their 10% and 90% points. Its count includes its share of the bonds, so a formally empty shell has one too.", "Energies are from the Fermi level, and states are counted down to −12 eV, or −17 for Zr 4d and P 3p. A shell may have gaps between its marks, so its centre is a mean and needn't be a level. Weight in a distant band can pull a mark far out, and the centre too.", "Densities of states are of both spins, and are converged to about 5%, except beside narrow peaks and in dips. Those at the Fermi level are averaged over about 0.1 eV, so beside a steep edge they take in its tail.", "The rest of the states lies in shells that aren't named, such as most elements' outer s, or in no orbital, as between the atoms. Most metals' empty p shells aren't projected on, so their neighbours' counts and shares take in part of that weight.", "These states are calculated without spin–orbit coupling, which would split Ir 5d."], "caution": "The crystal's structure or ground state is in some doubt; see the notes after the results.", "structure": {"cell": {"a": 6.476, "b": 3.875, "c": 11.076, "beta": 90.44}, "sites": [["Zr", "2e", 0.0255, 0.25, 0.2113], ["Zr", "2e", 0.5287, 0.25, 0.1194], ["Zr", "2e", 0.6529, 0.25, 0.4212], ["Ir", "2e", 0.0172, 0.25, 0.5922], ["Ir", "2e", 0.1475, 0.25, 0.9582], ["Ir", "2e", 0.6338, 0.25, 0.7074], ["P", "2e", 0.2387, 0.25, 0.4171], ["P", "2e", 0.269, 0.25, 0.7505], ["P", "2e", 0.7605, 0.25, 0.9177]], "relaxed_in": "r²SCAN", "starting_structure": "a calculated one from the Alexandria database"}, "values": {"filled_shells": {"Zr 4d": {"electrons_per_atom": 3.2, "centre_eV": -3.36, "lower_mark_eV": -8.3, "upper_mark_eV": -0.8}, "Ir 5d": {"electrons_per_atom": 7.9, "centre_eV": -3.71, "lower_mark_eV": -6.5, "upper_mark_eV": -1.3}, "P 3p": {"electrons_per_atom": 3.6, "centre_eV": -5.58, "lower_mark_eV": -7.7, "upper_mark_eV": -2.0}}, "states_at_the_fermi_level_per_eV_per_atom": 0.28, "mean_states_per_eV_per_atom_in_ranges_from_the_fermi_level": {"−1.5 to 0 eV": 0.46, "−0.3 to 0 eV": 0.27, "0 to 0.3 eV": 0.27, "0 to 1.5 eV": 0.49}, "shares_at_the_fermi_level_percent": {"Zr 4d": 54, "Ir 5d": 28, "P 3p": 8, "the rest": 10}, "states_at_the_fermi_level_per_eV_per_atom_of_its_element": {"Zr 4d": 0.45, "Ir 5d": 0.24, "P 3p": 0.068}}, "ground_state": {"method": "r²SCAN", "program": "our DFT code", "energy_above_hull_meV_per_atom": 20, "magnetic_order": "none"}, "notes_on_the_results": {"notes": ["Within 1.5 eV of the Fermi level the density of states, per eV and atom and averaged over about 0.1 eV, is highest (0.72) at the upper end of that range. Within 1.5 eV of the Fermi level it is lowest (0.25) at −0.15 eV.", "The remaining notes are on the crystal's structure and ground state.", "The crystal lies 20 meV per atom above another structure of this formula, one built by analogy with a form of ZrRhP, in space group Pnma."]}, "run_times": {"this_property": ["Our DFT code, r²SCAN single point with density of states (18 atoms, 216 k-points, 1,020-point k-mesh for the density of states): 38 s on 16 vCPUs (AMD EPYC)."]}}